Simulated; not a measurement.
{"formula": "NiPaIrO6", "space_group": "P4_2nm", "property": "refractive index and optical absorption", "method": {"name": "r²SCAN+U by independent particles, moved to HSE06's gap, without excitons, local fields, phonons or spin–orbit coupling", "program": "dft", "known_error": "We have no test on magnets, and in our tests on 54 other crystals with direct gaps over 1.2 eV, it missed the refractive index measured below the gap by 3% on average."}, "notes": ["Spin–orbit coupling, which is left out, may change the gap and this spectrum.", "The onsets share the error of HSE06's gap. In our tests on 44 magnetic insulators of 3d metals, HSE06 missed the measured gap, mostly an edge of absorption, by 0.7 eV on average, and was usually too wide.", "The remaining notes are on the crystal's structure and ground state.", "Few compounds of Pa have been made, so a missing competing phase is likelier than usual.", "With spin–orbit coupling a gap in r²SCAN+U is usually too narrow, so it needn't be nearer the real one than the gap without.", "The magnetic orders were compared without spin–orbit coupling, which is strong on Ir, and can change which is lowest.", "r²SCAN+U can choose the wrong magnetic order, or give one to a crystal that really has none."], "caution": "Some of these results are doubtful; see the notes after them.", "structure": {"cell": {"a": 4.785, "c": 9.561}, "sites": [["Ni", "2a", 0, 0, 0], ["Pa", "2a", 0, 0, 0.3338], ["Ir", "2a", 0, 0, 0.6635], ["O", "4c", 0.1825, 0.1825, 0.8262], ["O", "4c", 0.2, 0.2, 0.5093], ["O", "4c", 0.2167, 0.2167, 0.1614]], "relaxed_in": "r²SCAN+U (U = 2.4 eV on Ni)", "starting_structure": "a calculated one from the Alexandria database"}, "values": {"refractive_index_at_long_wavelengths": 2.62, "electronic_permittivity": 6.88, "refractive_index_at_589_nm": 3.03, "refractive_index_at_589_nm_by_polarisation": {"across c": 3.03, "along c": 3.05}, "birefringence_at_long_wavelengths": 0.017, "birefringence_at_589_nm": 0.015, "abbe_number": null, "onset_of_direct_absorption_at_1_per_μm_eV": 1.67, "onset_above_band_gap_eV": 0.01, "onset_of_direct_absorption_at_10_per_μm_eV": 2.11, "direct_absorption_at_589_nm_per_μm": 9.9, "efficiency_of_an_ideal_solar_cell_0.5_μm_thick_by_direct_absorption_percent": 27.9}, "ground_state": {"method": "r²SCAN+U", "program": "dft", "energy_above_hull_meV_per_atom": 97, "magnetic_order": "antiferromagnetic"}, "notes_on_the_results": {"notes": ["Every transition is moved up by 1.07 eV, which makes the least direct gap 1.67 eV, as in HSE06. That is also its band gap.", "The transition across r²SCAN+U's least direct gap is forbidden or nearly so: its Kane energy 2|p|²/m is under 0.01 eV. No transition at that point up to 3.0 eV higher has a mean Kane energy of 1 eV.", "The polarisations' onsets lie close together: their spread, from where one reaches 1 per μm to where all do, is 0.01 eV.", "Up to 9 eV, the mean ε₂, smoothed by 0.1 eV, has peaks of 4.0 at 2.2 eV, 7.1 at 3.0 eV, 5.9 at 3.8 eV and 6.0 at 7.8 eV.", "Light of 589 nm lies above the direct gap, so the index there is the real part of a complex one, which we haven't tested and which can change fast with the wavelength. The mean index doesn't rise from 656 nm to 486, where it is 2.98 and 2.53, so it has no Abbe number.", "Sunlight (AM1.5G) offers 23.5 mA/cm² above the band gap of 1.67 eV, of which a film 500 nm thick on a mirror, with no reflection at its front, absorbs 22.2. With only the radiative loss of a perfect absorber with that gap, a film's efficiency would be 27.9%. That is as uncertain as the absorption near the edge.", "The shift exceeds the gap that it corrects, so the strength of the absorption near the edge is uncertain. Where that absorption is strong, the index is uncertain too, even at long wavelengths. In a magnet one shift for all transitions is crude, and those within an ion's own shell, which colour many such crystals, are missing. With Pa, spin–orbit coupling could lower the edge by anything from almost nothing to about 1.2 eV, and no value from this spectrum is corrected for that. If p, d or f levels of Pa and Ir form a band edge, spin–orbit coupling mixes them, which can brighten a weak or forbidden transition, though not one that parity forbids. r²SCAN+U misplaces the f levels of Pa, so the transitions from or to them are unreliable.", "HSE06 can hold up moments and open a false gap in a compound of a 4d or 5d metal that is really a metal, as many ruthenates and molybdates are.", "The remaining notes are on the crystal's structure and ground state.", "The ground state's band edges weren't searched for again with spin–orbit coupling, so its gap with that may be too wide.", "The crystal has moments on Ir, which has no U, and in our tests on such compounds the gap in r²SCAN+U was typically a third of HSE06's."]}, "run_times": {"this_property": ["HSE06 single point with band energies (36 atoms, 3×3×3 k-mesh, bands at 7 k-points, spin-polarised): 5.6 min on 32 vCPUs (AMD EPYC).", "r²SCAN+U single point with independent-particle optics, 2 runs (36 atoms, 100 k-points, spin-polarised): 52 s (1 k-point for the optics, 133 empty bands) and 18 min (187 empty bands, k·p interpolation between the k-points) on 16 vCPUs (AMD EPYC).", "Together these used 7.9 vCPU-hours."]}}